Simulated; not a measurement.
{"formula": "Ca4As3", "space_group": "I-43d", "property": "relaxed structure and formation energy", "method": {"name": "r²SCAN+rVV10", "program": "dft"}, "notes": ["A learned potential took the relaxation's first steps, and DFT finished it. No distortion of lower symmetry was looked for, except any that an order of spins or orbitals brings, so the crystal may be unstable against one.", "The hull is built from a list of measured and predicted phases of these elements, in the same method. Most of those were relaxed by a learned potential and then loosely by DFT, which in a few left the potential's cell as it was.", "The states at the Fermi level are averaged over about 0.1 eV.", "The formation energy is relative to fcc Ca and grey As."], "structure": {"cell": {"a": 8.884}, "sites": [["Ca", "16c", 0.0706, 0.0706, 0.0706], ["As", "12a", 0.375, 0, 0.25]], "relaxed_in": "r²SCAN+rVV10", "before_relaxation": {"source": "a calculated one from the Alexandria database", "space_group": "I-43d", "cell": {"a": 8.968}, "sites": [["Ca", "16c", 0.07, 0.07, 0.07], ["As", "12a", 0.375, 0, 0.25]]}}, "values": {"formation_energy_eV_per_atom": -1.338, "energy_above_hull_meV_per_atom": 45, "cohesive_energy_eV_per_atom": 3.92, "band_gap_eV": 0.0, "states_at_fermi_level_per_eV_per_atom": 0.76, "unenhanced_sommerfeld_coefficient_mJ_per_K2_per_mol_of_atoms": 1.79, "density_g_per_cm3": 3.65, "volume_Å3_per_atom": 25.04, "magnetic_order": "none", "dimensions_of_bonding": 3, "is_polar": false, "nearest_neighbours_Å": {"Ca–As": 2.96}, "neighbours": {"Ca": "6 As (3 at 2.96 and 3 at 3.20 Å) [CaAs₆ octahedron, angles 81 to 107°]", "As": "8 Ca (4 at 2.96 and 4 at 3.20 Å)"}, "shortest_distances_of_other_pairs_Å": {"Ca–Ca": 3.43}, "lowest_mixture_of_other_formulas": [{"formula": "Ca5As4", "space_group": "Cmce", "share_of_atoms": 0.643, "formation_energy_eV_per_atom": -1.366, "structure_is_by_analogy": true}, {"formula": "Ca3As2", "space_group": "Pnma", "share_of_atoms": 0.357, "formation_energy_eV_per_atom": -1.382, "structure_is_from": "our own calculations"}], "energy_above_that_mixture_meV_per_atom": 34}, "measured": ["Measured on Ca4As3 (Pbam): volume 25.64 Å³/atom (150 K, diffraction)."], "notes_on_the_results": {"notes": ["Through its 6 As, Ca shares faces with 5 Ca, edges with 6 Ca, and corners with 15 Ca (Ca–As–Ca 131 to 161°).", "The crystal lies 45 meV per atom above another structure of this formula, a measured one (COD 2241363) in space group Pbam. That structure has a formation energy of −1.383 eV per atom and 25.5 Å³ per atom, and is listed with 56 atoms in its primitive cell. On its own mesh of k-points, that structure's gap is 0.8 eV in r²SCAN+rVV10 (a full calculation, which looks between those k-points, may find it up to 1 eV narrower, or closed).", "The relaxed crystal is itself among the listed phases, one built by analogy with a form of Eu₄As₃.", "No lower state came from starting with parallel or opposed spins."], "on_the_method": {"known_error": "On compounds with a large volume per atom in our tests, it missed measured formation enthalpies by 0.06 eV per atom and volumes by 1.7% on average. Its competing phases and elements may have used any of our builds. Put on one zero, their energies agreed within 0.13 meV per atom in nine of ten, but about one magnetic run in fifty ended in another state."}}, "run_times": {"relaxation_and_ground_state": ["r²SCAN+rVV10 single point, 7 runs (14 atoms): from 18 s (5×5×5 k-mesh, light settings) to 32 s (5×5×5 k-mesh, spin-polarised, light settings) on 4 vCPUs (Intel Xeon), summing to 2.8 min.", "r²SCAN+rVV10 single point, 4 runs (spin-polarised, light settings): from 12 s (14 atoms, 5×5×5 k-mesh) to 76 s (28 atoms, 64 k-points) on 16 vCPUs, summing to 2.1 min.", "r²SCAN+rVV10 relaxation (14 atoms, 5×5×5 k-mesh, 4 steps): 5 s on 16 vCPUs (AMD EPYC).", "r²SCAN+rVV10 single point with band energies, 2 runs (14 atoms, 5×5×5 k-mesh, bands at 47 k-points): 7 to 17 s each on 16 vCPUs.", "Together these used 53 vCPU-minutes."]}}